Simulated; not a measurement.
{"formula": "La2Au6Ga3", "space_group": "R-3c", "property": "Mössbauer parameters", "of": {"nucleus": "197Au"}, "method": {"name": "r²SCAN", "program": "dft", "known_error": "Those of linear gold(I) were 11 to 38% too small, and those of square-planar gold(III) up to 1.9 mm/s off, most of all where the measured one is near zero."}, "notes": ["Spin–orbit coupling is left out, which can move the gradients at and beside Au. In our tests it moved some heavy elements' by next to nothing, and Bi's in Bi₂Se₃ by over half.", "Where the asymmetry is near 1, the signs and Vzz's axis say little.", "The line was fitted to shifts from −1.47 to +2.45 mm/s, so one outside that range may be further off."], "values": {"sites": {"Au": {"isomer_shift_mm_per_s": null, "quadrupole_splitting_mm_per_s": 1.45, "Vzz_1e21_V_per_m2": 12.2, "asymmetry": 0.88, "Vzz_axis": "at 67° to its shortest bond (to Ga)"}}}, "structure": {"cell": {"a": 8.459, "c": 21.689}, "sites": [["La", "12c", 0, 0, 0.0917], ["Au", "36f", 0.0084, 0.3612, 0.3491], ["Ga", "18e", 0.1881, 0, 0.25]], "relaxed_in": "r²SCAN", "starting_structure": "a guess, made by putting other elements into another crystal's structure, and relaxing or resizing it with learned potentials"}, "ground_state": {"method": "r²SCAN", "program": "dft", "energy_above_hull_meV_per_atom": 6, "magnetic_order": "none"}, "notes_on_the_results": {"notes": ["The parameters are for atoms at rest. Velocities are for the γ ray of 77.3 keV. The splitting has the sign of eQVzz, for the ground level's tabulated quadrupole moment Q of +547 mb (Stone, IAEA, INDC(NDS)-0833, 2021).", "At Au the isomer shift comes out as +3.14 mm/s.", "By Löwdin's projections in the DFT code, Au's d orbitals hold 9.61 electrons, and dxy + dx²−y² − (dxz + dyz)/2 − dz² is −0.02, with z along the axis of Vzz. These counts move charge from anions to cations, so they compare only between sites with like neighbours, and to about 0.03 electron. A positive imbalance makes Vzz more positive, but uneven p orbitals, which aren't counted, often outweigh it.", "The isomer shift is against a source in Pt, from the density at the nucleus by a straight line that is fitted to the measured shifts of 12 sites. It misses those by nearly a fifth of their range, so the shift isn't given as a value."]}, "run_times": {"this_property": ["r²SCAN single point with electric field gradients (22 atoms, 432 k-points): 2.3 min on 4 vCPUs (Intel Xeon).", "r²SCAN single point with electric field gradients on a coarser k-mesh as a check (22 atoms, 6×6×6 k-mesh): 46 s on 4 vCPUs (Intel Xeon).", "r²SCAN single point (22 atoms, 6×6×6 k-mesh): 23 s on 16 vCPUs (Intel Xeon).", "Together these used 18 vCPU-minutes."]}}